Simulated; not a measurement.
{"formula": "Cd4Te3Se", "space_group": "P-43m", "property": "core-level binding energy in X-ray photoemission", "of": {"line": "Se 3d5/2"}, "method": {"name": "HSE06 without the valence electrons' spin–orbit coupling, with a core electron taken out of one atom in a supercell of 32 atoms, and the valence electrons relaxed (ΔSCF)", "program": "dft", "known_error": "In our tests without moments, this calculation in HSE06 put 15 measured lines of elements past Ti too low by 0.4 to 2.8 eV, so only differences between one element's crystals should be set against measurements."}, "notes": ["The hole leaves the supercell charged. The DFT code adds 0.28 eV for its periodic images, with the electrons' permittivity of 7.3 that it gives in r²SCAN.", "Counted from the valence band's top, an energy tells as much of that top as of the atom's charge, and a spectrum that is counted from the Fermi level would lie higher.", "If the valence band's top is mainly of the p states of Te, spin–orbit coupling would raise it, and the energy with it, by tenths of an eV.", "The energies are the calculation's own, with no measured line to set their scale. In the supercell, the DFT code's search for a lower state of the electrons was off. Satellites, vibrations and surfaces are left out.", "The remaining notes are on the crystal's structure and ground state.", "Without spin–orbit coupling, a narrow gap in r²SCAN+rVV10 of a compound of Sb, Te, Hg or Tl can be too wide as well as too narrow.", "With spin–orbit coupling a gap in r²SCAN+rVV10 is usually too narrow, so it needn't be nearer the real one than the gap without."], "values": {"binding_energy_from_the_valence_band_top_eV": 52.6, "counted_from": "the valence band's top"}, "structure": {"cell": {"a": 6.414}, "sites": [["Cd", "4e", 0.2409, 0.2409, 0.2409], ["Te", "3c", 0, 0.5, 0.5], ["Se", "1a", 0, 0, 0]], "relaxed_in": "r²SCAN+rVV10", "starting_structure": "an ordered model of a disordered alloy, made by putting other elements into a structure from the Materials Project or the Crystallography Open Database and relaxing it with the learned potential PET-OMat"}, "ground_state": {"method": "r²SCAN+rVV10", "program": "dft", "energy_above_hull_meV_per_atom": 11, "magnetic_order": "none"}, "notes_on_the_results": {"notes": ["The same calculation in plain r²SCAN gives 53.82 eV. Part of that difference is the core's own, and alike in all of the element's crystals."]}, "run_times": {"this_property": ["HSE06 single point (8 atoms, 32 k-points): 18 s on 16 vCPUs (AMD EPYC).", "r²SCAN DFPT permittivity and Born charges with their ground state (8 atoms, 128 k-points, 432-point k-mesh for the density and further k-points of its own for the field's response): 1.9 min on 16 vCPUs (AMD EPYC).", "pydefect, image-charge correction: 2 s on 4 vCPUs (AMD EPYC).", "HSE06 ΔSCF core-level binding energy from a ground state and a spin-polarised core-hole run (32 atoms, 2×2×2 k-mesh): 7.7 min on 32 vCPUs (AMD EPYC).", "r²SCAN+rVV10 single point (8 atoms, 32 k-points): 7 s on 4 vCPUs (AMD EPYC).", "r²SCAN single point (8 atoms, 32 k-points): 13 s on 4 vCPUs (AMD EPYC).", "r²SCAN ΔSCF core-level binding energy from a ground state and a spin-polarised core-hole run (32 atoms, 2×2×2 k-mesh): 53 s on 16 vCPUs (AMD EPYC).", "Together these used 4.9 vCPU-hours."]}}